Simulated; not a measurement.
{"formula": "Zr2Ir5Sn", "space_group": "Pbam", "property": "electric field gradients and quadrupole couplings", "method": {"name": "r²SCAN", "program": "dft", "known_error": "These runs use's own PAW data, which differ from the ground state's."}, "notes": ["The gradients are for atoms at rest. Vzz is the tensor's principal value of largest size. A coupling is the size of eQVzz/h, for the isotope's tabulated quadrupole moment Q (Stone, IAEA, INDC(NDS)-0833, 2021). A site's number counts its element's sites in the structure's order.", "Spin–orbit coupling is left out, which can move the gradients at and beside Ir and Sn. In our tests it moved some heavy elements' by next to nothing, and Bi's in Bi₂Se₃ by over half."], "caution": "Some of these results are doubtful; see the notes after them.", "structure": {"cell": {"a": 5.651, "b": 11.225, "c": 4.102}, "sites": [["Zr", "4g", 0.2012, 0.138, 0], ["Ir", "2b", 0, 0, 0.5], ["Ir", "4g", 0.2205, 0.3799, 0], ["Ir", "4h", 0.0387, 0.7517, 0.5], ["Sn", "2d", 0, 0.5, 0.5]], "relaxed_in": "r²SCAN", "starting_structure": "a guess, made by putting other elements into another crystal's structure, and relaxing or resizing it with learned potentials"}, "values": {"sites": {"Zr": {"Vzz_1e21_V_per_m2": -2.92, "asymmetry": 0.18, "isotope": "91Zr", "quadrupole_coupling_size_MHz": 12.4, "highest_NQR_line_MHz": 3.71}, "Ir1": {"Vzz_1e21_V_per_m2": 11.2, "asymmetry": 0.15, "Vzz_axis": "at 69° to its shortest bond (to Ir)", "isotope": "191Ir", "quadrupole_coupling_size_MHz": 220, "highest_NQR_line_MHz": 111}, "Ir2": {"Vzz_1e21_V_per_m2": 10.6, "asymmetry": 0.33, "Vzz_axis": "at 46° to its shortest bond (to Zr)", "isotope": "191Ir", "quadrupole_coupling_size_MHz": 208, "highest_NQR_line_MHz": 106}, "Ir3": {"Vzz_1e21_V_per_m2": -4.21, "asymmetry": 0.01, "Vzz_axis": "at 69° to its shortest bond (to Zr)", "isotope": "191Ir", "quadrupole_coupling_size_MHz": 83.2, "highest_NQR_line_MHz": 41.6}, "Sn": {"Vzz_1e21_V_per_m2": -5.53, "asymmetry": 0.71}}}, "ground_state": {"method": "r²SCAN", "program": "dft", "energy_above_hull_meV_per_atom": 0, "magnetic_order": "none"}, "notes_on_the_results": {"notes": ["By Löwdin's projections in the DFT code, Ir1's d orbitals hold 8.06 electrons, and dxy + dx²−y² − (dxz + dyz)/2 − dz² is −0.13, with z along the axis of Vzz; Ir2's d orbitals hold 8.06 electrons, and dxy + dx²−y² − (dxz + dyz)/2 − dz² is −0.06, with z along the axis of Vzz; Ir3's d orbitals hold 8.00 electrons, and dxy + dx²−y² − (dxz + dyz)/2 − dz² is +0.05, with z along the axis of Vzz. These counts move charge from anions to cations, so they compare only between sites with like neighbours, and to about 0.03 electron. A positive imbalance makes Vzz more positive, but uneven p orbitals, which aren't counted, often outweigh it.", "The gradient at Ir1, Ir2 and Ir3 is less sure than the known error says.", "At Zr and Sn, a coarser mesh of k-points may change the gradient by up to a quarter, or by 0.04 × 10²¹ V/m² where it is small."]}, "run_times": {"this_property": ["r²SCAN single point with electric field gradients (16 atoms, 704 k-points): 2.0 min on 4 vCPUs (Intel Xeon).", "r²SCAN single point with electric field gradients on a coarser k-mesh as a check (16 atoms, 378 k-points): 73 s on 4 vCPUs (Intel Xeon).", "r²SCAN single point (16 atoms, 378 k-points): 26 s on 16 vCPUs (AMD EPYC).", "Together these used 20 vCPU-minutes."]}}